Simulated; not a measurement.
{"title": "H₂O adding across the Si–N back bond (to *NH) of (*N)₂(*NH)Si(OH), on amorphous Si₃N₄ with 4.3 NH₂ and 4.3 NH per nm², at site 2", "sort": "addition across a back bond", "process": "chemical etching, by neutral molecules or atoms in a vacuum, with no ions, light or solvent", "equation": "(*N)₂(*NH)Si(OH) + H₂O(g) → (*N)₂Si(OH)₂···*NH₂", "notation": "A star marks an atom that is bound to the rest of the solid, a dot a dangling bond, and (g) one molecule or atom in the gas.", "surface": "amorphous Si₃N₄ with 4.3 NH₂ and 4.3 NH per nm². On the reacting Si atom, OH took the place of NH₂. The values are those of this slab's site 2 alone, and a glass's other sites can differ widely, even with the same formula.", "molecules": ["H₂O, water"], "series": [{"series": "A molecule breaks one of a surface atom's bonds (the etchant: H₂O; the surface: amorphous Si₃N₄ with 4.3 NH₂ and 4.3 NH per nm²; the site: 2; the bond: to *NH (a back bond); the atom's end groups: (OH); the atom's bonds to the solid: 3)", "what_changes": "the proton's relay", "here": "none"}, {"series": "A molecule breaks one of a surface atom's bonds (the etchant: H₂O; the proton's relay: none; the surface: amorphous Si₃N₄ with 4.3 NH₂ and 4.3 NH per nm²; the site: 2; the atom's end groups: (OH); the atom's bonds to the solid: 3; the kind of bond: one to the solid)", "what_changes": "the bond", "here": "to *NH (a back bond)"}, {"series": "A molecule breaks one of a surface atom's bonds (the etchant: H₂O; the proton's relay: none; the surface: amorphous Si₃N₄ with 4.3 NH₂ and 4.3 NH per nm²; the site: 2; the bond: to *NH (a back bond); the atom's bonds to the solid: 3)", "what_changes": "the atom's end groups", "here": "(OH)"}, {"series": "A molecule breaks one of a surface atom's bonds (the etchant: H₂O; the proton's relay: none; the atom's end groups: (OH); the atom's bonds to the solid: 3; the kind of bond: one to the solid)", "what_changes": "the surface and its site, and where an atom has unlike bonds the one that breaks", "here": "amorphous Si₃N₄ with 4.3 NH₂ and 4.3 NH per nm²; site 2; (*N)₂(*NH)Si(OH); bond to *NH (a back bond)"}, {"series": "A molecule breaks one of a surface atom's bonds (the etchant: H₂O; the proton's relay: none; the surface: amorphous Si₃N₄ with 4.3 NH₂ and 4.3 NH per nm²; the site: 2; the atom's end groups at first: (OH); the kind of bond: one to the solid; the earlier steps' gas: H₂O)", "what_changes": "the number of earlier steps on that atom, and where an atom has unlike bonds the one that breaks", "here": "0, (*N)₂(*NH)Si(OH), bond to *NH (a back bond)"}], "method": {"slab": "The slab was cut from a glass that learned NEP potentials quenched from the melt, and that r²SCAN+rVV10 relaxed to zero stress. Its lower part is held, and the cut bonds there are capped with H. The learned PET-MAD-S 1.6 annealed both the glass and the slab's top, and r²SCAN+rVV10 then chose among several forms. For this record DFT relaxed all but the 39 held atoms of the slab's 104 (Si₃₁N₄₅H₂₇O), in a periodic cell of 10.73 by 10.87 Å at 87° (1.16 nm²) that is 22.5 Å high. The cell's sides and the held atoms' places were set beforehand, with our DFT code, another plane-wave PAW code.", "dft": "Plane-wave PAW DFT in VASP 6.6.1, with a cutoff of 500 eV, the Γ point alone, Gaussian smearing of 0.01 eV and a dipole correction. Each gas is one molecule in a box, at the same cutoff. The PAW datasets are VASP's H_GW, N_GW_new, O_GW_new and Si, whose projectors are applied in real space on slabs. Structures were converged on r²SCAN+rVV10's own forces, to 0.03 eV/Å unless a doubt says otherwise, by our optimiser, in which a learned potential only chooses the next point. Each energy is then a single point from a fresh start, with its total moment held at a whole number. Where a closed shell on a slab had orbitals that polarise easily, or a narrow gap, a start with opposed moments was tried too, and a triplet if that won, if the gap was narrow or, in r²SCAN+rVV10, if one atom had filled and empty levels close together. A molecule with a small gap was tried at other total moments. Other methods began from r²SCAN+rVV10's moments, and on a slab kept an open shell's total. The lowest state is given, and that search can miss a lower one. The values in HSE06-D3(BJ), rev-vdW-DF2 and RPBE are such single points on r²SCAN+rVV10's structures, and not those methods' own minima or saddles. RPBE has no dispersion term, so can put a state that dispersion binds, as it does a large adsorbed molecule, far too high. Short launches in RPBE start each run, seed its spins, and print the charges of r²SCAN+rVV10's orbitals, which they then hold still. Their energies and forces, of which VASP can warn, aren't used. HSE06's exact exchange is on VASP's coarser grid (PRECFOCK = Fast), which by an estimate puts about 1% of such cases off by 0.02 to 0.05 eV, or over 10% of a small value.", "search": "Paths were searched with the potential PET-MAD (PET-MAD-S 1.6, learned from r²SCAN without spin), with D3(BJ) added. From 1 choice of reacting atoms it relaxed 170 poses with the bonds half made, tried to climb from 23 of them to saddles, and drove the bonds from 16 other starts, and found 38 paths, repeats included. 5 of the lowest paths were then tried in DFT. The record gives one that runs downhill from the gas if there is one, and otherwise the lowest, preferring those without side reactions. Each saddle has a negative curvature in DFT, and was followed down on both sides. A lower path, or another reaction altogether, may exist. Any barrier between the gas and the path's start wasn't searched for in DFT. Beside those counts, a second search from 33 new starts, with another learned potential, offered DFT two further paths. The path that is given came from it. The lowest product was also sought by a second search, from new starts.", "zero_point_terms": "They are harmonic, from the vibrations of 11 atoms at and around the reacting bonds, with all the others held. DFT's are from central differences of 0.03 Å, which soften the turning of an X–H, so that a free H₂'s or HF's reads up to about 200i cm⁻¹. "}, "known_errors": ["Where 17 saddles from the same search were set against experiments, mostly for small molecules on silicon and metals, r²SCAN+rVV10's energy from the gas was off by 0.38 eV on average (70% of their mean size), and too low in 16. Against seven measured activation energies of eliminations from silanes, halodisilanes and germanes in the gas, r²SCAN+rVV10 with zero-point terms was off by 0.18 eV on average (8%), and missed our mark on the changes between like reactions (0.28 eV off, or about 100% of their mean size). On those molecules ωB97M-V (7%) and CCSD(T) (5%) met our marks. The highest step of one atom's removal didn't predict the measured activation energies of eight whole etches of Si and SiO₂, and missed our mark. Three of those, all by halogens or their atoms, had a stage for which no path to a stable product was found, and the other five were off by 0.8 eV on average (about 80%). These checks, and any counts of repeated searches, are from calculations in our DFT code, another code. The quickest 26 of 28 steps that were searched afresh in both codes had the same sort of outcome, though in one a search found only a part of the path. Their r²SCAN+rVV10 barriers and other energies differed by a mean 0.018 eV (under 2%), and by at most 0.05 eV but for two reaction energies (0.13 and 0.28 eV), whose searches probably found different products. The other 2 weren't compared.", "In a random 44 steps with a whole barrier, a harder search from another seed moved that by a mean 0.04 eV (3%), and lowered no highest saddle by over 0.05 eV, but in two it found only a barrier 0.3 or 0.5 eV (5 or 48%) higher. Of eight with a partial or stray path, it lowered one by 1.05 eV (75% of those barriers' mean). Of 11 with no barrier, it gave a saddle in one. ", "Energies are electronic ones, extrapolated to no smearing, with no zero-point, thermal or entropy terms and no spin–orbit coupling. They hold for this slab and coverage, and the slab's size wasn't varied for this case."], "doubts": ["This is one patch of 1.2 nm² of one glass, whose sites differ from each other and from other patches'. Its top has tetrahedra that share an edge, which may be unusually reactive.", "Some of these results are doubtful; see the notes after them."], "reacting_bonds": {"mechanism_searched": "The reacting Si atom gains OH, and its N gains H. The learned potential found no product in which those two stay apart, so they may keep a dative bond (···).", "site_and_mechanism": "directly", "bonds_to_form": ["Si62–O105", "N68–H106"], "bonds_to_break": ["O105–H106"], "bonds_free_to_break_or_stay": ["Si62–N68"]}, "outcome": "One saddle was found on the path.", "values": [{"quantity": "barrier, with further reactions", "definition": "The energy of the saddle less that of the adsorbed complex. The path itself starts 0.40 eV above the latter, and no barrier between those two was calculated. It isn't that of the equation as written, since other bonds have changed too (in the saddle, N48–Si62 parted or parting).", "eV": {"r²SCAN+rVV10": 2.03, "HSE06-D3(BJ)": 2.11, "rev-vdW-DF2": 1.97, "RPBE": 2.06}, "agreement": "The slab's 3 methods with dispersion span 0.14 eV, or 7% of r²SCAN+rVV10's value.", "zero_point_term_to_add_eV": {"r²SCAN+rVV10": -0.11}}, {"quantity": "saddle's energy from the gas, with further reactions", "definition": "The energy of the saddle less that of the reactants apart. It's negative where the saddle lies below the gas's level. It isn't that of the equation as written, since other bonds have changed too (in the saddle, N48–Si62 parted or parting).", "eV": {"r²SCAN+rVV10": 1.3, "HSE06-D3(BJ)": 1.41, "rev-vdW-DF2": 1.29, "RPBE": 1.83}, "agreement": "The slab's 3 methods with dispersion agree on the sign, and span 0.12 eV, or 9% of r²SCAN+rVV10's value. RPBE, without dispersion, has the same sign as r²SCAN+rVV10.", "zero_point_term_to_add_eV": {"r²SCAN+rVV10": 0.0}}, {"quantity": "reverse barrier, with further reactions", "definition": "The energy of the saddle less that of the path's end. It isn't that of the equation as written, since other bonds have changed too (in the saddle, N48–Si62 parted or parting; in the path's end, N48–Si62 parted).", "eV": {"r²SCAN+rVV10": 2.49, "HSE06-D3(BJ)": 2.49, "rev-vdW-DF2": 2.28, "RPBE": 2.45}, "agreement": "The slab's 3 methods with dispersion span 0.21 eV, or 8% of r²SCAN+rVV10's value.", "zero_point_term_to_add_eV": {"r²SCAN+rVV10": -0.15}}, {"quantity": "adsorption energy", "definition": "The energy of the adsorbed complex less that of the reactants apart. It's negative where the gas binds, before it reacts. Only places near the reacting sites were searched.", "eV": {"r²SCAN+rVV10": -0.74, "HSE06-D3(BJ)": -0.7, "rev-vdW-DF2": -0.68, "RPBE": -0.24}, "agreement": "The slab's 3 methods with dispersion agree on the sign, and span 0.06 eV, or 8% of r²SCAN+rVV10's value. RPBE, without dispersion, has the same sign as r²SCAN+rVV10.", "zero_point_term_to_add_eV": {"r²SCAN+rVV10": 0.11}}, {"quantity": "reaction energy, with further reactions", "definition": "The energy of the path's end less that of the reactants apart. It's negative where the step releases energy. The product is the minimum in which this path ends, and may not be the lowest. It isn't that of the equation as written, since other bonds have changed too (in the path's end, N48–Si62 parted).", "eV": {"r²SCAN+rVV10": -1.2, "HSE06-D3(BJ)": -1.08, "rev-vdW-DF2": -0.99, "RPBE": -0.62}, "agreement": "The slab's 3 methods with dispersion agree on the sign, and span 0.21 eV, or 17% of r²SCAN+rVV10's value. RPBE, without dispersion, has the same sign as r²SCAN+rVV10.", "zero_point_term_to_add_eV": {"r²SCAN+rVV10": 0.16}}], "notes": ["No rate is given, since the barrier or the vibrations that were calculated don't support one."], "states": {"about": "All of these are r²SCAN+rVV10's, unless a key names another method. An atom's number is its place in the cell, and a bonded neighbour is any atom within about 1.3 times the sum of the covalent radii, which at a saddle can be a mere contact. Energies count from the surface before the step, with any arriving gas far away. An imaginary wavenumber is from DFT's curvature along a direction that the optimiser's model gave, so its size is roughly a lower limit. Stiff vibrations are the harmonic ones above 1300 cm⁻¹, of the atoms around the reacting bonds alone. A slab's gap and edges are those of the whole thin slab at its k-points, surface states and underside included, so they aren't the material's own. Where a molecule has no bound empty level, its LUMO is a state of its box. The dipole is the whole cell's, and is positive where its positive end is on top. Bader's charges are from VASP's smooth valence density, in basins that critic2 found, and in tests lay up to 0.23 e from those of our DFT code (about 6% of Si's, and 10% of H's). ", "in_order": [{"state": "the surface before the step", "is": "a minimum", "lengths_Å": {"Si62–N68": 1.71}, "stiff_vibrations_per_cm": [3394, 3546], "bonded_neighbours_Å": {"Si62": "O103 1.64, N68 1.71, N56 1.79, N48 1.86", "N68": "H87 1.01, Si62 1.71, Si46 1.72"}, "bader_charges_e": {"Si62": 3.09, "N68": -1.97}, "gap_eV": {"r²SCAN+rVV10": 3.83, "HSE06-D3(BJ)": 4.48}, "band_edges_from_the_vacuum_eV": {"r²SCAN+rVV10": {"highest_filled": -4.71, "lowest_empty": -0.88}, "HSE06-D3(BJ)": {"highest_filled": -5.36, "lowest_empty": -0.88}}, "dipole_e_Å": 0.36, "angles_deg": {"Si62–N68–Si46": 112}}, {"state": "the arriving gas", "is": "a molecule of H₂O", "lengths_Å": {"O105–H106": 0.96}, "stiff_vibrations_per_cm": [1629, 3778, 3882], "bonded_neighbours_Å": {"O105": "H106 0.96, H107 0.96", "H106": "O105 0.96"}, "bader_charges_e": {"O105": -1.25, "H106": 0.62}, "homo_lumo_gap_eV": {"r²SCAN+rVV10": 7.19, "HSE06-D3(BJ)": 7.95}}, {"state": "the adsorbed complex", "is": "a minimum off the path, the lowest that was found with the gas whole, which may lie at another site", "energy_eV": -0.74, "lengths_Å": {"O105–H106": 0.97, "H107–N72": 1.97, "H106–N68": 2.04}, "stiff_vibrations_per_cm": [1680, 3304, 3424, 3486, 3606], "bonded_neighbours_Å": {"N68": "H87 1.02, Si62 1.72, Si46 1.74", "N72": "H90 1.01, Si69 1.75, Si59 1.77", "O105": "H106 0.97, H107 0.98", "H106": "O105 0.97", "H107": "O105 0.98"}, "bader_charges_e": {"N68": -1.96, "N72": -1.95, "O105": -1.33, "H106": 0.63, "H107": 0.65, "sum over the atoms from the gas": -0.05}, "gap_eV": {"r²SCAN+rVV10": 3.97, "HSE06-D3(BJ)": 4.76}, "dipole_e_Å": 0.01}, {"state": "the path's start", "is": "a minimum", "energy_eV": -0.34, "lengths_Å": {"Si62–O105": 3.68, "N68–H106": 1.9, "O105–H106": 0.98, "Si62–N68": 1.73}}, {"state": "the saddle", "is": "a saddle", "energy_eV": 1.3, "lengths_Å": {"Si62–O105": 1.98, "N68–H106": 1.27, "O105–H106": 1.24, "Si62–N68": 1.79}, "angles_deg": {"H106–O105–Si62": 74, "N68–Si62–O105": 73, "O105–H106–N68": 127, "Si62–N68–H106": 81}, "imaginary_wavenumber_per_cm": 1187, "stiff_vibrations_per_cm": [1477, 1840, 3377, 3689, 3790], "bonded_neighbours_Å": {"Si62": "O103 1.65, O105 1.98, N56 1.77, N68 1.79, N48 2.15", "N68": "H87 1.02, H106 1.27, Si46 1.75, Si62 1.79", "O105": "H107 0.96, H106 1.24, Si62 1.98", "H106": "O105 1.24, N68 1.27"}, "bader_charges_e": {"Si62": 3.08, "N68": -1.88, "O105": -1.36, "H106": 0.56, "sum over the atoms from the gas": -0.15}, "gap_eV": {"r²SCAN+rVV10": 3.86, "HSE06-D3(BJ)": 4.53}, "dipole_e_Å": 0.31}, {"state": "the path's end", "is": "a minimum", "energy_eV": -1.2, "lengths_Å": {"Si62–O105": 1.66, "N68–H106": 1.02, "O105–H106": 2.32, "Si62–N68": 1.88}, "stiff_vibrations_per_cm": [1587, 3156, 3210, 3416, 3829], "bonded_neighbours_Å": {"Si62": "O103 1.55, O105 1.66, N56 1.71, N68 1.88", "N68": "H106 1.02, H87 1.04, Si46 1.85, Si62 1.88", "O105": "H107 0.96, Si62 1.66", "H106": "N68 1.02"}, "bader_charges_e": {"Si62": 3.13, "N68": -1.75, "O105": -1.48, "H106": 0.48, "sum over the atoms from the gas": -0.34}, "gap_eV": {"r²SCAN+rVV10": 4.01, "HSE06-D3(BJ)": 4.65}, "dipole_e_Å": 0.28, "other_bonds_since_the_reactants": "N48–H104 formed, and N48–Si62 and O103–H104 parted"}]}, "structures": {"about": "Positions in Å of the reacting groups and the atoms that hold them, with the vacuum along +z. The minima and saddles are r²SCAN+rVV10's. The slab is periodic in its plane, so two bonded atoms may be printed a cell apart.", "the path's start": "Si46 7.81 -0.56 11.51; N48 7.80 2.47 11.43; N56 4.75 1.26 12.21; Si62 6.44 1.78 12.48; N68 7.28 0.33 12.89; H87 7.98 0.36 13.63; O103 6.28 2.81 13.75; O105 5.87 -0.63 15.19; H106 6.26 -0.31 14.36; H107 5.25 0.06 15.46", "the saddle": "Si46 7.82 -0.54 11.47; N48 7.84 2.48 11.48; N56 4.71 1.27 12.23; Si62 6.31 1.75 12.81; N68 7.42 0.36 12.92; H87 8.30 0.61 13.40; O103 6.32 3.19 13.62; O105 5.96 0.88 14.55; H106 6.65 0.09 13.89; H107 5.03 0.70 14.74", "the path's end": "Si46 7.77 -0.46 11.48; N48 8.04 2.52 11.37; N56 4.53 1.16 12.35; Si62 5.77 1.38 13.51; N68 7.33 0.43 13.04; H87 8.08 1.09 13.31; O103 6.17 2.86 13.75; O105 5.46 0.38 14.79; H106 7.39 -0.32 13.72; H107 4.68 0.60 15.31"}, "notes_on_the_results": {"doubts": ["By the path's end, N48–Si62 and O103–H104 parted too. The equation doesn't show that, and the energies include it."]}, "run_times": ["relaxations with the learned potential PET-MAD and D3(BJ) (104 atoms): 99 s on 8 vCPUs (AMD EPYC).", "r²SCAN+rVV10 relaxation in VASP, with the learned potential PET-MAD choosing the steps, 10 runs (104 to 107 atoms): 157 to 322 s each on 32 vCPUs (AMD EPYC, Intel Xeon).", "r²SCAN+rVV10 single point in VASP, after a rough start in RPBE, 13 runs (104 to 107 atoms): 166 to 243 s each on 32 vCPUs (AMD EPYC).", "search for the lowest product with the learned potential PET-MAD and D3(BJ), 2 runs (107 atoms): 556 to 901 s each on 16 vCPUs (AMD EPYC, Intel Xeon).", "search for the step's paths with the learned potential PET-MAD and D3(BJ) (107 atoms): 1,914 s on 16 vCPUs (Intel Xeon).", "starts for a second search with the learned potential PET-MAD and D3(BJ) (107 atoms): 366 s on 8 vCPUs (AMD EPYC).", "searches for saddles and their ends with a learned potential, and not DFT (107 atoms): 72 s on one shared H100.", "single points on a second search's paths with the learned potential PET-MAD and D3(BJ) (107 atoms): 190 s on 4 vCPUs (AMD EPYC).", "r²SCAN+rVV10 relaxation of a molecule in VASP, with the learned potential PET-MAD choosing the steps (3 atoms): 79 s on 8 vCPUs (AMD EPYC).", "r²SCAN+rVV10 single point of a molecule in VASP, after a rough start in RPBE (3 atoms): 91 s on 8 vCPUs (AMD EPYC).", "r²SCAN+rVV10 search for saddles and their ends in VASP, with the learned potential PET-MAD choosing the steps (107 atoms): 3,855 s on 32 vCPUs (AMD EPYC).", "first guesses at the step's saddles with the learned potential PET-MAD and D3(BJ) (107 atoms): 262 s on 16 vCPUs (Intel Xeon).", "relaxations with a learned potential, and not DFT (107 atoms): 50 s on one shared H100.", "rev-vdW-DF2 single point of a molecule in VASP, after a rough start in RPBE (3 atoms): 38 s on 8 vCPUs (Intel Xeon).", "RPBE single point of a molecule in VASP, after a rough start in RPBE (3 atoms): 19 s on 8 vCPUs (Intel Xeon).", "HSE06-D3(BJ) single point of a molecule in VASP, after a rough start in RPBE (3 atoms): 25 s on 8 vCPUs (Intel Xeon).", "rev-vdW-DF2 single point in VASP, after a rough start in RPBE, 4 runs (104 to 107 atoms): 106 to 138 s each on 16 vCPUs (AMD EPYC, Intel Xeon).", "RPBE single point in VASP, after a rough start in RPBE, 4 runs (104 to 107 atoms): 92 to 154 s each on 16 vCPUs (AMD EPYC).", "HSE06-D3(BJ) single point in VASP, after a rough start in RPBE, 4 runs (104 to 107 atoms): 137 to 199 s each on 32 vCPUs (AMD EPYC).", "r²SCAN+rVV10 force constants by finite differences in VASP, 4 runs (104 to 107 atoms): 1,484 to 3,879 s each on 32 vCPUs (AMD EPYC).", "r²SCAN+rVV10 force constants by finite differences in VASP (3 atoms): 425 s on 8 vCPUs (Intel Xeon)."]}